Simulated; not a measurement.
{"formula": "NiF2", "space_group": "Pbcn", "property": "band gap", "method": {"name": "HSE06, without phonons or spin–orbit coupling", "program": "dft", "known_error": "In our tests on 44 magnetic insulators of 3d metals, HSE06 missed the measured gap, mostly an edge of absorption, by 0.7 eV on average, and was usually too wide."}, "notes": ["HSE06's band edges were sought on its k-mesh, at points where the ground state's bands lie at or near their edges, and where its own levels pointed to a narrower gap. So a place that symmetry doesn't fix is usually taken from those bands, and is only rough.", "Excitations within a partly filled d shell can absorb light far below this gap.", "Coordinates of k are in the reciprocal axes of the conventional cell.", "The remaining notes are on the crystal's structure and ground state.", "r²SCAN+U can choose the wrong magnetic order, or give one to a crystal that really has none."], "caution": "The crystal's structure or ground state is in some doubt; see the notes after the results.", "values": {"band_gap_eV": 6.07, "gap_type": "indirect", "valence_top_at": "Γ", "conduction_bottom_at": "near k = (0.37, 0.5, 0.27)", "least_direct_gap_eV": 6.16, "least_direct_gap_at": "zone-boundary point k = (0.5, 0.5, 0)", "sizes_of_the_largest_moments_within_atomic_spheres_μB": {"Ni": 1.76}}, "measured": ["Measured on NiF2 (P42/mnm): band gap 9.0 eV.", "Measured on NiF2 (tetragonal, P42/mnm): ordered moment 2 μB (for Ni, 23 K).", "Measured on NiF2 (rutile, P42/mnm): ordered moment 2 μB (for Ni)."], "structure": {"cell": {"a": 4.548, "b": 5.638, "c": 5.122}, "sites": [["Ni", "4c", 0, 0.1458, 0.25], ["F", "8d", 0.2354, 0.1165, 0.5816]], "relaxed_in": "r²SCAN+U (U = 2.4 eV on Ni)", "starting_structure": "a calculated one from the Alexandria database"}, "ground_state": {"method": "r²SCAN+U", "program": "dft", "energy_above_hull_meV_per_atom": 10, "band_gap_eV": 4.92, "magnetic_order": "antiferromagnetic"}, "notes_on_the_results": {"notes": ["The remaining notes are on the crystal's structure and ground state.", "The crystal lies 10 meV per atom above another structure of this formula, a measured one (COD 2100985) in space group P4_2/mnm."]}, "run_times": {"this_property": ["HSE06 single point with band energies (12 atoms, 54 k-points, bands at 11 k-points, spin-polarised): 28 s on 16 vCPUs (AMD EPYC)."]}}